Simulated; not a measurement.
{"material": "amorphous Zr₅₀Ti₃₀La₂₀ oxide", "nominal_atomic_percent": {"La": 6.9, "O": 65.52, "Ti": 10.34, "Zr": 17.24}, "how_its_cells_were_made": "The learned potential PET-MAD-S 1.6 cooled 6 melts of about 98 atoms (starting temperature 3700 to 4200 K) at 82 to 93 K/ps, with its pressure corrected to DFT's, to 45% of their starting temperature, and then to 300 K in a few ps. VASP, in r²SCAN+rVV10 without spin, then relaxed each glass's atoms and volume at 0 K. Springs kept the hot anions from pairing. So fast a quench leaves more disorder than a real glass has, and the composition may really crystallise or unmix.", "cells": 6, "density": {"method": "The volume that VASP's r²SCAN+rVV10 gave after the learned potential's quench.", "known_error": "It was 4% from the measured density (root mean square) in 45 oxide glasses and dense films.", "g_per_cm3": 5.3}, "thermal_conductivity": {"method": "Calculated by the harmonic theory of Allen and Feldman, in r²SCAN+rVV10 without spin, by our plane-wave PAW DFT code. That relaxed each cell's atoms again at its volume, to 0.003 eV/Å, and found its force constants by perturbation theory, at 500 eV and Γ. They were interpolated to 4×4×4 wavevectors, with the long-ranged forces of the Born charges. A mode's diffusivity sums its couplings to the others by the heat flux, and we gave that sum's delta function a Gaussian's standard deviation of 1.1 to 1.2 meV, which is four spacings of the lower half of the modes. The modes have Bose–Einstein statistics, and the structure is frozen at every temperature. Anharmonicity, the long free paths of sound waves, any electrons' heat and a film's interfaces are left out.", "known_error": "It usually reads low, and it failed its check on films. For about 55 bulk oxide glasses at room temperature, it gave a median 0.8 of the measured value, and 0.65 to 1.1 for eight in ten. About a quarter of those were measured as diffusivities, which we multiplied by our own heat capacities. For 19 oxide and nitride films the median was 0.8 too, but that range was 0.5 to 1.6, and it predicted the changes between one laboratory's films no better than assuming none. In–Zn and In–Ga–Zn oxides read 0.45 to 0.75, and no oxide of Hf or Zr could be checked. Other temperatures are nearly unchecked, and the cold values can be much lower still, as Si₃N₄'s was at 100 K.", "numerical_tests": "In tests on three to fourteen oxide cells each, other k-points, a higher cutoff or HSE06 moved the value at 300 K by under 2%. Twice the atoms moved Al₂O₃'s by 2%, and SiO₂'s by −1 ± 8%. VASP's force constants, with our own sum, agreed within 3% in two cells.", "cautions": ["Some of these results are doubtful; see the notes after them."], "at_300_k_w_per_m_k": 0.961, "its_standard_error_over_the_cells": 0.02, "by_cell_at_300_k_w_per_m_k": {"1": 0.985, "2": 0.964, "3": 1.04, "4": 0.909, "5": 0.892, "6": 0.969}, "thermal_diffusivity_at_300_k_mm2_per_s": 0.387, "by_temperature_w_per_m_k": {"100 K": 0.466, "150 K": 0.657, "200 K": 0.794, "250 K": 0.892, "300 K": 0.961, "400 K": 1.05, "500 K": 1.09, "600 K": 1.12}, "notes_on_the_results": {"cautions": ["In cells 1, 3 and 6, some interpolated modes away from Γ are imaginary, and are left out."]}}, "minimum_thermal_conductivity": {"method": "Cahill and Pohl's formula, for comparison, with the speeds of sound from Voigt's averages of VASP's r²SCAN+rVV10 elastic constants. For those a learned potential proposed how the ions follow a strain.", "known_error": "For about 75 oxides and nitrides, the value at 300 K was a median 1.0 times the measured one, and 0.7 to 1.6 for eight in ten. Such cells' Young's moduli average about a fifth under the measured ones, so the speeds are probably a tenth low.", "longitudinal_and_transverse_speeds_km_per_s": [5.67, 2.82], "at_300_k_w_per_m_k": 1.0, "at_high_temperature_w_per_m_k": 1.2}, "thermodynamics": {"method": "Our harmonic sums over the same r²SCAN+rVV10 modes of our DFT code, at constant volume.", "known_error": "They weren't checked against measurements. They leave out anharmonicity, expansion, the glass transition and the configurational entropy.", "heat_capacity_j_per_g_k": {"100 K": 0.188, "150 K": 0.29, "200 K": 0.368, "250 K": 0.426, "300 K": 0.467, "400 K": 0.52, "500 K": 0.549, "600 K": 0.567}, "vibrational_entropy_at_300_k_j_per_k_and_mole_of_atoms": 19.6, "zero_point_energy_mev_per_atom": 67.2}, "vibrations": {"method": "Our sums over the same harmonic r²SCAN+rVV10 modes and Allen–Feldman diffusivities of our DFT code, with the cells pooled. A participation ratio is 1 where all atoms share a mode's energy equally.", "known_error": "They weren't checked against measurements. In four cells of various glasses, VASP's wavenumbers agreed within about 5 cm⁻¹ (root mean square). So small a cell describes the lowest band poorly, and overstates a localised mode's participation ratio.", "columns": ["per cent of the modes", "their mean diffusivity in mm²/s", "per cent of the conductivity at 300 K", "their mean participation ratio at Γ", "per cent of the infrared intensity at Γ, by the Born charges of every cell"], "by_wavenumber_per_cm": {"0 to 50": [1.5, 1.05, 5.4, 0.18, 0.2], "50 to 100": [6.5, 0.567, 12.4, 0.2, 1.0], "100 to 150": [8.9, 0.483, 14.1, 0.31, 2.5], "150 to 200": [9.0, 0.423, 12.2, 0.4, 4.4], "200 to 250": [9.1, 0.375, 10.5, 0.43, 7.1], "250 to 300": [8.8, 0.346, 9.0, 0.44, 9.7], "300 to 350": [8.5, 0.323, 7.6, 0.43, 11.4], "350 to 400": [7.9, 0.32, 6.5, 0.41, 12.3], "400 to 450": [7.6, 0.316, 5.8, 0.39, 11.8], "450 to 500": [6.9, 0.297, 4.6, 0.35, 10.7], "500 to 550": [6.0, 0.285, 3.5, 0.32, 8.6], "550 to 600": [5.1, 0.289, 2.7, 0.31, 6.7], "600 to 650": [3.6, 0.322, 1.9, 0.29, 4.4], "650 to 700": [2.9, 0.322, 1.4, 0.31, 2.4], "700 to 750": [2.8, 0.294, 1.1, 0.26, 2.1], "750 to 800": [2.5, 0.231, 0.7, 0.18, 2.4], "800 to 850": [1.7, 0.213, 0.4, 0.09, 1.6], "850 to 900": [0.6, 0.119, 0.1, 0.06, 0.6]}}, "dielectric_response": {"method": "Perturbation theory in r²SCAN+rVV10 by our DFT code, on a shifted 2×2×2 mesh, with the ions' part from the harmonic modes at Γ. One soft mode can dominate that part in a cell, so these are medians over every cell.", "known_error": "These weren't themselves checked against measurements. In 356 oxide cells both constants were a median 2% above those of a method in VASP, whose static constant erred by about 25% against measured oxides. That one was 1.6 to 1.8 times too high for five of nine films with much La or Zr, and only 0.4 to 0.6 of the four highest measured constants, those of Nb₂O₅, SrTa₂O₆, LaLuO₃ and a bismuth borate.", "electronic_dielectric_constant": 4.8, "static_dielectric_constant": 25.7, "mean_born_charges_e": {"La": 4.4, "O": -2.59, "Ti": 4.75, "Zr": 5.22}}, "run_times": ["r²SCAN+rVV10 relaxation, perturbation theory with a field and Allen–Feldman sums in our DFT code, 6 runs (96 to 101 atoms): 477 to 652 s each on 16 vCPUs (AMD EPYC)."]}